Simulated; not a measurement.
{"formula": "Ti8Mo2Ir", "space_group": "C2/m", "property": "plasma frequency and Fermi velocity", "method": {"name": "r²SCAN", "program": "The DFT code and BoltzTraP2 26.3.1", "known_error": "In our tests on 28 metals, its plasma frequencies missed the measured ones by 13% in the median and were mostly too high, most of all in the magnets Fe and FeSn, at 1.7 and 2.6 times the measured."}, "notes": ["BoltzTraP2 interpolated the bands from 6945 irreducible k-points. The sums over the Fermi surface are at 300 K, without spin–orbit coupling. The plasma frequency is Drude's, unscreened. All electrons are taken to have one mean free path λ, which isn't calculated. Correlations that make electrons heavier are left out."], "values": {"plasma_frequency_eV": 2.97, "rms_fermi_velocity_1e5_m_per_s": 2.34, "resistivity_times_mean_free_path_1e-16_ohm_m2": 14.5, "lowest_plasma_frequency_eV": 2.75, "highest_plasma_frequency_eV": 3.13, "resistivity_times_mean_free_path_along_best_axis_1e-16_ohm_m2": 12.8, "resistivity_times_mean_free_path_along_worst_axis_1e-16_ohm_m2": 17.1}, "structure": {"cell": {"a": 14.918, "b": 4.562, "c": 5.221, "beta": 91.77}, "sites": [["Ti", "4i", 0.0863, 0, 0.4347], ["Ti", "4i", 0.1791, 0, 0.9307], ["Ti", "4i", 0.358, 0, 0.7681], ["Ti", "4i", 0.4537, 0, 0.2635], ["Mo", "4i", 0.2703, 0, 0.3519], ["Ir", "2a", 0, 0, 0]], "relaxed_in": "r²SCAN", "starting_structure": "a calculated one from the Alexandria database"}, "ground_state": {"method": "r²SCAN", "program": "dft", "energy_above_hull_meV_per_atom": 24, "magnetic_order": "none"}, "notes_on_the_results": {"notes": ["The plasma frequency is 3.13 eV along b, 3.02 at 3° from a and 2.75 at 3° from the normal to the ab plane, with a root mean square of 2.97. On their own k-mesh, these sums have 1.00 states per eV and atom at the Fermi level.", "The resistivity times λ is 12.8 × 10⁻¹⁶ Ω m² along b, 14.1 at 2° from a and 17.1 at 2° from the normal to the ab plane, with a harmonic mean of 14.5."]}, "run_times": {"this_property": ["r²SCAN single point with band energies, 15 runs (11 atoms, 240 k-points): from 12 s (bands at 116 k-points) to 37 s (bands at 1,224 k-points) on 16 vCPUs (AMD EPYC), summing to 7.0 min.", "BoltzTraP2, band interpolation and Boltzmann transport, 4 runs (11 atoms, 9 bands): from 6 s (116 irreducible k-points) to 43 s (2,448 irreducible k-points) on 4 vCPUs (AMD EPYC), summing to 63 s.", "BoltzTraP2, band interpolation and Boltzmann transport (11 atoms, 9 bands, 6,945 irreducible k-points): 2.8 min on 32 vCPUs (AMD EPYC).", "Together these used 3.4 vCPU-hours."]}}